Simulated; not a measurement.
{"formula": "Ba3Ho2Cu2PtO10", "space_group": "C2/m", "property": "relaxed structure and formation energy", "method": {"name": "r²SCAN+U (U = 3 eV on Cu)", "program": "our DFT code", "known_error": "On oxides, oxysalts and halides of mono- and divalent Cu in our tests, each left out of the fit of its elements' energies, it missed measured formation enthalpies by 0.02 eV per atom on average. Its competing phases and elements may have used one too. Put on one zero, their energies agreed within 0.13 meV per atom in nine of ten, but about one magnetic run in fifty ended in another state."}, "notes": ["A learned potential took the relaxation's first steps, and DFT finished it. No distortion of lower symmetry was looked for, except any that an order of spins or orbitals brings, so the crystal may be unstable against one.", "The values with spin–orbit coupling rest on a further run, with no atom moved and the spins started along c. All the others leave it out.", "The hull is built from a list of measured and predicted phases of these elements, in the same method. Most of those were relaxed by a learned potential and then loosely by DFT, which in a few left the potential's cell as it was.", "The energies of the metals with a U, and of O₂, F₂ and Cl₂, each have a shift that is fitted to measured formation enthalpies.", "A label such as Ba1 counts that element's sites, in the structure's order.", "Our list of phases has no other structure of this formula, so none was compared.", "Ho is calculated as trivalent, with its 4f electrons held in the core, so their moment and levels are left out. Its PAW file is pslibrary's, regenerated with an added f projector that was set by agreement with VASP.", "Holding 4f in the core leaves false steps in formation energy from one lanthanide to the next. In our tests against measurement, and relative to La₂O₃, the sesquioxides in plain r²SCAN are bound too weakly by 0.4 eV for each Pr, 0.25 for Nd and 0.1 for Sm, and too strongly by up to 0.1 for Tb to Er and 0.2 for Tm. Gd's and Lu's, with 4f in the valence, are 0.15 and 0.2 too weak on that scale. The steps are smaller in alloys. The energy above the hull mostly cancels these steps. A frozen 4f shell overstates the lanthanides' contraction. In our r²SCAN tests against measured cells, insulators' volumes were typically 2% too large with Pr or Nd and 1 to 2% too small with Dy to Tm, against 0.5% too large with Y, La or Lu.", "In our tests on ten oxides and oxychlorides of divalent Cu, the gap in r²SCAN with a U missed measured ones by 0.4 eV on average, and was from 1.0 too narrow to 0.4 too wide.", "With spin–orbit coupling a gap in r²SCAN+U is usually too narrow, so it needn't be nearer the real one than the gap without.", "Its values with spin–orbit coupling are our DFT code's without it, plus the changes that VASP finds in r²SCAN+U, since our DFT code can't add it with our PAW files that hold 4f electrons in the core.", "r²SCAN+U can choose the wrong magnetic order, or give one to a crystal that really has none.", "Where Cu is beyond divalent, the gap and the moments can be false: r²SCAN with a U gave both to LaCuO₃, whose films are paramagnetic metals (Wang et al., arXiv:2504.07369, 2025)."], "caution": "Some of these results are doubtful; see the notes after them.", "structure": {"cell": {"a": 12.464, "b": 5.811, "c": 7.364, "beta": 105.7}, "sites": [["Ba", "2a", 0, 0, 0], ["Ba", "4i", 0.1522, 0, 0.5374], ["Ho", "4i", 0.3107, 0, 0.1259], ["Cu", "4i", 0.4092, 0, 0.797], ["Pt", "2d", 0, 0.5, 0.5], ["O", "4i", 0.3333, 0, 0.4521], ["O", "8j", 0.0184, 0.2802, 0.7199], ["O", "8j", 0.1836, 0.2707, 0.1268]], "relaxed_in": "r²SCAN+U (U = 3 eV on Cu)", "before_relaxation": {"source": "a calculated one from the Materials Project", "space_group": "C2/m", "cell": {"a": 12.587, "b": 5.858, "c": 7.486, "beta": 105.6}, "sites": [["Ba", "2a", 0, 0, 0], ["Ba", "4i", 0.1528, 0, 0.538], ["Ho", "4i", 0.3112, 0, 0.1257], ["Cu", "4i", 0.4099, 0, 0.8005], ["Pt", "2d", 0, 0.5, 0.5], ["O", "4i", 0.3327, 0, 0.4481], ["O", "8j", 0.0182, 0.2799, 0.7195], ["O", "8j", 0.1841, 0.2707, 0.125]]}}, "values": {"formation_energy_eV_per_atom": -2.514, "energy_above_hull_meV_per_atom": 0, "band_gap_eV": 1.79, "gap_is_direct": false, "least_direct_gap_eV": 1.82, "density_g_per_cm3": 7.92, "volume_Å3_per_atom": 14.26, "magnetic_order_without_4f_moments": "antiferromagnetic", "kind_of_order_is_decided_in_this_method": true, "net_moment_without_4f_moments_μB_per_formula_unit": 0.0, "formation_energy_with_spin_orbit_eV_per_atom": -2.512, "band_gap_with_spin_orbit_eV": 1.68, "dimensions_of_bonding": 3, "is_polar": false, "nearest_neighbours_Å": {"Cu–O": 1.94, "Pt–O": 2.01, "Ho–O": 2.23, "Ba–O": 2.5}, "neighbours": {"Ba1": "8 O (4 at 2.69 and 4 at 2.73 Å) [BaO₈ cube]", "Ba2": "9 O (1 at 2.50 and 8 at 2.91 to 3.06 Å) [2 more O at 3.52 Å]", "Ho": "7 O at 2.23 to 2.48 Å", "Cu": "5 O (2 at 1.94, 2 at 2.06 and 1 at 2.46 Å) [distorted CuO₅ square pyramid]", "Pt": "6 O (2 at 2.01 and 4 at 2.03 Å) [PtO₆ octahedron, angles 78 to 102°]", "O1": "1 Pt at 2.01 Å, 1 Ho at 2.34 Å, 1 Cu at 2.46 Å and 3 Ba (1 at 2.50 and 2 at 2.91 Å)", "O2": "1 Pt at 2.03 Å, 1 Cu at 2.06 Å (Pt–O–Cu 84°), 1 Ho at 2.48 Å and 3 Ba (1 at 2.69, 1 at 2.91 and 1 at 2.93 Å)", "O3": "1 Cu at 1.94 Å, 2 Ho at 2.23 and 2.30 Å and 2 Ba at 2.73 and 3.06 Å"}, "shortest_distances_of_other_pairs_Å": {"Cu–Pt": 2.72, "Ho–Cu": 3.0, "Ho–Pt": 3.1, "Cu–Cu": 3.23, "Ba–Cu": 3.26, "Ba–Pt": 3.44, "Ho–Ho": 3.56, "Ba–Ba": 3.68, "Ba–Ho": 3.73}, "lowest_mixture_of_other_formulas": [{"formula": "Ba2Ho2CuPtO8", "space_group": "Pnma", "share_of_atoms": 0.389, "formation_energy_eV_per_atom": -2.67, "structure_is_from": "the Materials Project"}, {"formula": "Ba3CuPtO6", "space_group": "C2/c", "share_of_atoms": 0.306, "formation_energy_eV_per_atom": -2.106, "structure_is_by_analogy": true}, {"formula": "BaHo2CuO5", "space_group": "Pnma", "share_of_atoms": 0.25, "formation_energy_eV_per_atom": -3.116, "structure_is_from": "the Materials Project"}, {"formula": "CuO", "space_group": "C2/c", "share_of_atoms": 0.056, "formation_energy_eV_per_atom": -0.813, "structure_is_from": "the Materials Project"}], "energy_above_that_mixture_meV_per_atom": -8}, "notes_on_the_results": {"notes": ["The formation energy is relative to bcc Ba, hcp Ho (taken without spin, though weak 5d moments would lower it by about 20 meV per atom), Cu's fitted energy, fcc Pt and O₂'s fitted energy.", "The relaxed crystal is itself among the listed phases, one from the Materials Project, and the Materials Project or the COD lists a sample in its space group.", "Occupations of the d shells' natural orbitals, out of 1 for each spin, with U = 3 eV on Cu: Cu, majority 1.00 × 3, 0.99, 0.98 and minority 1.00 × 3, 0.97, 0.42.", "The electrons with a U may settle in several states, and this is the lowest that a search found in this cell.", "The band gap is indirect, from Γ to a point near k = (0.98, 0.31, −0.03). The least direct gap lies at the zone-boundary point k = (1, 0, 0). Here k is in the reciprocal axes of the conventional cell.", "In VASP's r²SCAN+U, the gap with spin–orbit coupling is 1.98 eV, against 2.09 eV without it. Its band edges weren't searched for again with spin–orbit coupling, so its gap with that may be too wide. VASP's runs for spin–orbit coupling didn't start from its filling of the orbitals, and with a U they may have ended in others."]}, "run_times": {"relaxation_and_ground_state": ["The learned potential PET-OMat, first guess at the structure, which DFT may not use (18 atoms): 11 s on 4 vCPUs (AMD EPYC).", "Our DFT code, r²SCAN+U single point, 10 runs (18 atoms): from 12 s (36 k-points, light settings) to 33 s (36 k-points, spin-polarised, light settings) on 4 vCPUs (AMD EPYC), summing to 3.8 min.", "Our DFT code, r²SCAN+U single point, 12 runs (spin-polarised): from 14 s (36 atoms, 18 k-points, light settings) to 37 s (18 atoms, 162 k-points) on 16 vCPUs (AMD EPYC), summing to 3.8 min.", "Our DFT code, r²SCAN+U search for the lowest filling of the orbitals, 2 runs (18 atoms, 15 k-points, spin-polarised, light settings): 23 to 39 s each on 4 vCPUs (AMD EPYC).", "Our DFT code, r²SCAN+U relaxation (18 atoms, 36 k-points, spin-polarised, 6 steps): 23 s on 16 vCPUs (AMD EPYC).", "Our DFT code, r²SCAN+U single point with band energies, 2 runs (18 atoms, 162 k-points, spin-polarised): 41 s (bands at 34 k-points) and 65 s (bands at 107 k-points) on 16 vCPUs (AMD EPYC)."]}}